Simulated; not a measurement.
{"formula": "RbB3N2H12", "space_group": "P2_1/c", "property": "lattice thermal conductivity", "of": {"temperature_K": 300}, "method": {"name": "the phonons' Boltzmann equation with three-phonon, four-phonon and isotope scattering, and wave-like tunnelling between branches, on forces from r²SCAN", "program": "The DFT code, phono3py 4.13 and FourPhonon 1.3, with our own scripts for the force constants", "known_error": "In our tests near 300 K, some in PBEsol, crystals that were too anharmonic for this method or had imaginary modes came out at 0.3 to 4 times the measured value."}, "notes": ["Wavevectors q are in the reciprocal axes of the conventional cell.", "The remaining notes are on the crystal's structure and ground state.", "The gap in r²SCAN is typically 20 to 30% too narrow, by our tests."], "caution": "Some of these results are doubtful; see the notes after them.", "structure": {"cell": {"a": 7.462, "b": 4.741, "c": 19.362, "beta": 96.93}, "sites": [["Rb", "4e", 0.0218, 0.1344, 0.1306], ["B", "4e", 0.2495, 0.1423, 0.3088], ["B", "4e", 0.2825, 0.6408, 0.5123], ["B", "4e", 0.398, 0.7051, 0.142], ["N", "4e", 0.427, 0.693, 0.0637], ["N", "4e", 0.4507, 0.0262, 0.3141], ["H", "4e", 0.1334, 0.7406, 0.5164], ["H", "4e", 0.1495, -0.0186, 0.2731], ["H", "4e", 0.2458, 0.1233, 0.7825], ["H", "4e", 0.2051, 0.3463, 0.8674], ["H", "4e", 0.2497, 0.6102, 0.149], ["H", "4e", 0.3212, 0.6639, 0.4529], ["H", "4e", 0.2859, 0.1083, 0.0292], ["H", "4e", 0.4094, 0.5504, 0.6618], ["H", "4e", 0.4265, 0.4869, 0.0487], ["H", "4e", 0.4541, 0.6752, 0.8329], ["H", "4e", 0.4477, 0.2316, 0.9423], ["H", "4e", 0.4852, 0.0034, 0.265]], "relaxed_in": "r²SCAN", "starting_structure": "a measured one from the Crystallography Open Database"}, "values": {"conductivity_W_per_m_K": null}, "ground_state": {"method": "r²SCAN", "program": "dft", "energy_above_hull_meV_per_atom": 44, "magnetic_order": "none"}, "notes_on_the_results": {"notes": ["The conductivity isn't settled, since the calculation gives its phonons a mean width of 14.3% of their frequencies, which is too wide for the method, whose limit is 8%. That width may be the method's error, since the crystal has stiff bonds, with phonons up to 3467 cm⁻¹, and where such bonds swing, as in a molecular ion, this method can overstate four-phonon scattering. Without four-phonon scattering, whose calculated rates are unsure once they are so high, the mean width would be 3.9%. The fitted force constants give no imaginary phonon.", "The solution itself came to 1.36 W/(m K), as a mean over directions. That and the figures below may be far off, and count as no values. In our tests, crystals that were too anharmonic mostly came out at 0.4 to 0.9 times their measured conductivities, but CuI at 4 times. The force constants were fitted to the forces in 70 randomly displaced supercells, with Born charges found by perturbation theory with r²SCAN.", "By direction, the solution came to 1.24 W/(m K) along a, 1.65 along b and 1.21 along c, and its principal values are 1.14, 1.30 and 1.65. The lowest lies 37° from the normal to a and b.", "The heat capacity is 1.57 MJ/(m³ K). In displacements as large as classical thermal motion's, the cubic forces are 15% of the harmonic ones. The strongest bonds set that figure, which says little of a loosely held atom. Over all the modes, most of which carry little heat, the phonons' widths are on average 14.3% of their frequencies, and would be 3.9% without four-phonon scattering. Four-phonon collisions make 22% of the scattering of those that carry the heat.", "Half of the heat is carried by phonons below 38 cm⁻¹, and nine tenths below 91, in a spectrum that reaches 3467 and whose widest gap runs from 2441 to 3400. Half is carried by free paths of over 4.6 nm, in modes that hold 1.4% of the heat capacity. Half is carried by phonons that are faster than 1.6 km/s, and half by those that live longer than 3.0 ps. These medians follow whichever modes still carry the heat, so more scattering can raise them.", "By frequency, in steps of 20 cm⁻¹ from zero, the shares of the heat are 8, 47, 28, 6, 4, 3 and 3%, with 3% above 140. By branch, counted from the lowest at each wavevector, the first 6 carry 22, 20, 7, 6, 8 and 5%, and the other 210 together 31%.", "These are the 8 modes with the largest shares of the heat on this mesh of 45 wavevectors, each with its number of equivalent wavevectors, its frequency, speed and lifetime, and their joint share: branch 2 at q = (0, 1/5, 1/3), ×4, 32 cm⁻¹, 1.9 km/s, 3.9 ps, 5.0%; branch 5 at q = (0, 0, 1/3), ×2, 25 cm⁻¹, 3.9 km/s, 6.3 ps, 4.7%; branch 1 at q = (0, 0, 1/3), ×2, 10 cm⁻¹, 1.6 km/s, 38 ps, 4.6%; branch 1 at q = (0, 1/5, 1/3), ×4, 28 cm⁻¹, 1.6 km/s, 4.9 ps, 4.3%; branch 1 at q = (1/3, 0, −1/3), ×2, 29 cm⁻¹, 2.0 km/s, 3.8 ps, 3.7%; branch 2 at q = (0, 0, 1/3), ×2, 11 cm⁻¹, 2.0 km/s, 18 ps, 3.5%; branch 8 at q = (1/3, 0, 0), ×2, 59 cm⁻¹, 2.7 km/s, 1.9 ps, 3.1%; branch 8 at q = (1/3, 0, −1/3), ×2, 55 cm⁻¹, 2.8 km/s, 1.6 ps, 2.9%. The modes nearest Γ also stand for the longer waves that the mesh misses, so their shares, and those of the lowest frequencies, depend on the mesh. The four-phonon rates are sampled at random, so the lifetime and share of a mode that is scattered mostly that way can be far off.", "It would be 9% higher without four-phonon scattering, the same with one isotope of each element, and the same by relaxation times, which treat every collision as resisting the flow. Tunnelling between modes gives 76% of it, or 1.0 W/(m K), which is left out of the shares of the heat above. Our own correction for the longest sound waves, which phono3py's mesh samples poorly, gives 3% of the conductivity. In grains of 100 nm, whose walls scatter every phonon, it is 1.34 W/(m K), or 99% as much. That includes 1.0 W/(m K) of tunnelling, which was calculated again with the walls' scattering added to the modes' widths. Of the heat in those grains, tunnelling aside, half is carried below 39 cm⁻¹ and nine tenths below 93, and the lowest three branches carry 48%. With tunnelling, the conductivity within such a grain is 1.22 W/(m K) along a, 1.63 along b and 1.19 along c. Tunnelling isn't calculated again for the mean values without four-phonon scattering and with one isotope of each element, but is held at 1.0 W/(m K).", "By the fitted force constants, the lowest optical mode at Γ is 25 cm⁻¹, moving the atoms mostly along b, with 72% of its kinetic energy on Rb, 13% on B and 10% on N; and the lowest mode of the waves that double the cell, at q = (0, 0, 1/2), is 13 cm⁻¹, with 58% of its kinetic energy on Rb, 19% on B and 16% on N. Under 40 cm⁻¹ the fit can be off by tens of cm⁻¹, and can hide a weak instability. A mode can be low because its atoms are heavy, so these shares needn't show which atom is held most loosely.", "At 300 K its phonons are strongly damped. Heat then also shifts their frequencies, which is left out, and can change the value by a third or more. The widths and the four-phonon share may be too high, and the conductivity too low, since the crystal has stiff bonds, with phonons up to 3467 cm⁻¹, and where such bonds swing, as in a molecular ion, this method can overstate four-phonon scattering. Hydrogen's zero-point motion is large, and its effect on the force constants is left out. In our test, r²SCAN gave LiH 1.5 times its measured conductivity, and NaH 3 times a pressed pellet's.", "In its harmonic spectrum, by frozen waves, a mode at Γ or on the zone's boundary is too soft, beside the calculation's noise, to be sure of its frequency or that it's real."]}, "run_times": {"this_property": ["Drawing of randomly displaced supercells: 22 s on 4 vCPUs (Intel Xeon).", "r²SCAN single point, 74 runs: from 7 s (216 atoms, 2 k-points) to 52 s (360 atoms, 3 k-points) on 16 vCPUs, summing to 29 min.", "r²SCAN DFPT permittivity and Born charges with their ground state (72 atoms, 18 k-points, further k-points of its own for the field's response): 31 s on 16 vCPUs (Intel Xeon).", "phono3py and FourPhonon, phonon Boltzmann transport with three-phonon scattering and randomly sampled four-phonon processes, after a fit of force constants to given forces (72 atoms, 45 three-phonon q-points): 42 min on 32 vCPUs (Intel Xeon).", "Together these used 30 vCPU-hours."]}}